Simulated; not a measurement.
{"formula": "ZnIn4Sn", "space_group": "P2_1/c", "property": "plasma frequency and Fermi velocity", "method": {"name": "r²SCAN", "program": "The DFT code and BoltzTraP2 26.3.1", "known_error": "In our tests on 28 metals, its plasma frequencies missed the measured ones by 13% in the median and were mostly too high, most of all in the magnets Fe and FeSn, at 1.7 and 2.6 times the measured."}, "notes": ["The sums over the Fermi surface are at 300 K, without spin–orbit coupling. The plasma frequency is Drude's, unscreened. All electrons are taken to have one mean free path λ, which isn't calculated. Correlations that make electrons heavier are left out.", "The remaining notes are on the crystal's structure and ground state.", "r²SCAN puts grey tin, the reference for Sn, about 0.1 eV per atom too far below white tin, the metal (against the real difference in Mehl et al., arXiv:2010.07168). So a metal's formation energy can be about 0.1 eV too high for each Sn atom, as our fit to measured intermetallics also finds, with a wide scatter. That changes its energy above the hull only where elemental Sn is a competing phase."], "caution": "Some of these results are doubtful; see the notes after them.", "values": {"plasma_frequency_eV": 5.23, "rms_fermi_velocity_1e5_m_per_s": 8.16, "resistivity_times_mean_free_path_1e-16_ohm_m2": 15.6, "lowest_plasma_frequency_eV": 4.78, "highest_plasma_frequency_eV": 5.68, "resistivity_times_mean_free_path_along_best_axis_1e-16_ohm_m2": 13.5, "resistivity_times_mean_free_path_along_worst_axis_1e-16_ohm_m2": 18.3}, "structure": {"cell": {"a": 4.329, "b": 8.806, "c": 16.067, "beta": 94.03}, "sites": [["Zn", "4e", 0.2358, 0.0794, 0.4783], ["In", "4e", 0.1181, 0.2741, 0.7312], ["In", "4e", 0.1963, 0.1054, 0.9468], ["In", "4e", 0.2667, 0.741, 0.9294], ["In", "4e", 0.3016, 0.5552, 0.1452], ["Sn", "4e", 0.3633, 0.5802, 0.6875]], "relaxed_in": "r²SCAN", "starting_structure": "a calculated one from the Alexandria database"}, "ground_state": {"method": "r²SCAN", "program": "dft", "energy_above_hull_meV_per_atom": 62, "magnetic_order": "none"}, "notes_on_the_results": {"notes": ["The plasma frequency is 5.68 eV at 27° from the normal to the bc plane, 5.18 along b and 4.78 at 12° from [10−1], with a root mean square of 5.23. On their own k-mesh, these sums have 0.40 states per eV and atom at the Fermi level.", "The resistivity times λ is 13.5 × 10⁻¹⁶ Ω m² at 22° from the normal to the bc plane, 15.9 along b and 18.3 at 7° from [10−1], with a harmonic mean of 15.6.", "A check of the slopes at some points suggests that the interpolation makes the plasma frequency about 3% too low.", "The remaining notes are on the crystal's structure and ground state.", "The crystal's relaxation moved far from the starting structure.", "Started from a learned potential's guess instead, DFT relaxes the crystal into another form, with space group P2_1/c and 25.31 Å³ per atom, which is 3 meV per atom lower."]}, "run_times": {"this_property": ["r²SCAN single point with band energies, 31 runs (24 atoms, 84 k-points): from 29 s (bands at 102 k-points) to 12 min (bands at 1,089 k-points) on 16 vCPUs, summing to 1.8 h.", "BoltzTraP2, band interpolation and Boltzmann transport, 5 runs (24 atoms, 17 bands): from 4 s (44 irreducible k-points) to 25 s (1,996 irreducible k-points) on 4 vCPUs (Intel Xeon), summing to 51 s.", "BoltzTraP2, band interpolation and Boltzmann transport, 2 runs (24 atoms, 17 bands): 2.5 min (5,429 irreducible k-points) and 14 min (15,246 irreducible k-points) on 32 vCPUs.", "Together these used 38 vCPU-hours."]}}